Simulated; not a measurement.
{"material": "amorphous SiO₂/largely crystalline HfO₂ with an oxide layer of 75% In and 25% Sr", "family": "dipole layers between amorphous silica and largely crystalline hafnia", "design": {"dopant": "In", "codopant": "Sr", "share": 25}, "added_cations_1e14_per_cm2": {"In": 5.44, "Sr": 1.81}, "method": "Learned potentials made this structure. NEP89 quenched the two films, and PET-MAD relaxed them, and then, with every mass set to 25 u, melted the middle of the stack at 5000 K, held it at 3200 K for 4.5 ps, cooled it to 1400 K in 9 ps and then to 100 K, and relaxed it. r²SCAN at 500 eV (PAW, Γ point, dipole correction) then relaxed it for up to 12 steps, towards 0.12 eV/Å. Atoms tagged 0 stayed where the potentials put them, and those tagged 2 moved as one body. The undoped stacks' and crystalline oxides' values were calculated beforehand in the DFT code, with the same PAW files. A threshold shift is the vacuum step of a blank, which is the same stack with a layer of HfO₂, less this stack's.", "check_against_measurements": "This method missed its check: for six elements, differences between mean shifts were 0.32 V off, where 0.25 was allowed and predicting no change gives 0.44. That supports a large change's direction, and not its size. The other quantities are unchecked. No measured shift was compared for In. Measured with Sr alone, in other stacks: the most negative of five caps of unknown dose (Kirsch et al., Applied Physics Letters, 2008), whose shifts were 0.25 to 0.6 V in size (Sivasubramani et al., VLSI Symposium 2007).", "limits": "There is no silicon channel, gate metal or fixed charge, and the layer was put at the interface by hand. The potentials have no explicit long-range electrostatics. PET-MAD's energies favour large dipoles more than r²SCAN's do, so it probably exaggerates differences between layers. The slab's free faces can set its gap. The melt's height is fixed by an assumed volume for each oxide, which the added thickness mostly repeats.", "note": "This is one small glass. Its step scatters from glass to glass by 0.6 to 1.2 V, depending on the layer, so only the mean of many is a prediction. A state's shares are as the DFT code divides it among the atoms, and another division would give other shares.", "zero_of_the_shifts": "The blank only adds HfO₂ to HfO₂, which should shift nothing, yet its vacuum step lies 0.26 ± 0.05 V from that of the stack with no layer, for an unknown cause. So the zero of these shifts is unsure by about that much, and those from the blank were mostly more negative than the measured ones.", "threshold_shift_of_all_cells_V": {"mean": -0.549, "standard_error": 0.076, "cells": 127, "mean_from_the_stack_with_no_layer": -0.278}, "r2SCAN": {"vacuum_step_hafnia_less_silica_eV": -1.342, "slab_gap_eV": 2.817, "highest_filled_state_shares": {"Si": 0.05, "O": 0.93, "Hf": 0.0, "In": 0.0, "Sr": 0.02}, "lowest_empty_state_shares": {"Si": 0.02, "O": 0.54, "Hf": 0.05, "In": 0.37, "Sr": 0.02}, "threshold_shift_V": -0.442, "largest_force_left_eV_per_angstrom": 0.095, "dopants": {"In": {"effective_coordination_number": 5.08, "oxygen_bond_angstrom": 2.152, "share_of_its_oxygens_on_Si": 0.42, "share_of_its_oxygens_on_Hf": 0.58}, "Sr": {"effective_coordination_number": 3.91, "oxygen_bond_angstrom": 2.432, "share_of_its_oxygens_on_Si": 0.78, "share_of_its_oxygens_on_Hf": 0.11}}, "Si_O_Si_bridges": 42, "oxygens_on_one_Si": 12, "O_O_bonds": 0}, "structure_from_the_learned_potentials": {"cell_angstrom": [10.5, 10.5, 29.0], "elements": "Si Si Si O O Si O Si O O O O O Si O Si O Si O O O Si O O Si O O O O O Si Si Si O Si Si O Si O O O O Si O Si O O O O O Si Si O O O Si Si O O O Si O O Si O O O O O O O O O O Hf O Hf Hf Hf O O Hf O O O O O O Hf Hf O Hf Hf O O Hf Hf O O Hf Hf Hf O O O Hf O Hf O Hf Hf O O O O O Hf O O Hf O O O O O O O O O O Hf O O O O O Hf O O Hf O O O Hf O In In Sr In In Sr O In O O O In O O O O O O", "tags": "0111111110000101010111011111001000110011111001111100000000010000100101112111222211211221122121221212212121112212111211221111212112112221212222211111111111111111111", "positions_angstrom": [[6.223, 4.49, 6.537], [5.936, 4.42, 9.579], [8.301, 2.848, 10.587], [4.952, 5.227, 12.657], [5.566, 1.793, 15.957], [1.198, 5.456, 10.859], [1.047, 4.858, 9.34], [1.48, 9.205, 12.675], [0.079, 5.216, 11.93], [4.187, 0.811, 5.886], [7.568, 8.087, 5.988], [6.368, 3.982, 8.065], [7.666, 4.291, 5.789], [5.404, 9.908, 11.263], [9.73, 7.758, 7.469], [5.127, 4.067, 13.841], [4.166, 2.169, 8.08], [7.885, 2.575, 13.698], [9.373, 4.705, 7.723], [9.19, 2.923, 14.609], [5.316, 9.971, 12.828], [1.733, 0.768, 14.826], [4.89, 8.663, 6.341], [9.943, 0.791, 18.248], [6.624, 0.675, 15.584], [5.409, 5.943, 9.671], [5.978, 9.699, 15.499], [6.991, 10.153, 10.844], [3.679, 10.112, 8.18], [10.27, 10.38, 7.196], [7.449, 0.119, 9.335], [9.988, 9.17, 8.21], [6.169, 7.696, 6.797], [6.127, 0.39, 8.362], [5.09, 7.504, 9.444], [4.042, 4.168, 11.729], [9.416, 6.224, 5.439], [9.2, 7.764, 5.934], [9.724, 3.31, 10.05], [4.184, 3.009, 12.919], [1.521, 0.273, 13.312], [2.267, 9.299, 11.186], [2.068, 8.326, 9.874], [8.571, 9.499, 8.887], [10.389, 3.931, 8.736], [5.251, 8.363, 10.791], [8.016, 1.598, 9.599], [7.243, 4.061, 10.46], [1.445, 7.012, 10.535], [7.372, 1.076, 14.137], [9.216, 4.729, 6.093], [3.746, 9.859, 6.56], [6.428, 7.874, 8.42], [5.076, 3.48, 5.931], [2.205, 9.547, 6.019], [0.645, 10.102, 5.863], [0.906, 2.618, 6.194], [0.977, 9.071, 8.83], [0.717, 1.18, 5.391], [4.708, 3.652, 10.337], [3.995, 2.358, 6.46], [5.842, 6.102, 6.498], [2.51, 2.918, 6.068], [4.596, 0.791, 8.842], [4.555, 0.558, 10.442], [0.59, 2.769, 7.814], [10.373, 3.712, 5.517], [3.481, 7.758, 9.129], [10.183, 8.895, 5.168], [2.437, 8.33, 13.718], [8.357, 2.405, 12.148], [2.558, 4.727, 11.52], [9.812, 4.742, 22.01], [4.519, 6.08, 20.155], [8.006, 4.922, 18.28], [2.886, 6.076, 18.094], [1.063, 0.606, 22.303], [6.312, 8.515, 23.4], [2.808, 3.268, 23.402], [6.312, 9.989, 22.01], [8.041, 5.873, 16.504], [9.926, 2.215, 19.705], [6.311, 2.016, 21.817], [4.406, 0.802, 20.186], [3.027, 8.754, 17.971], [4.56, 1.972, 23.775], [1.062, 1.977, 23.775], [4.395, 4.314, 15.256], [6.394, 2.328, 19.722], [9.812, 3.27, 23.402], [2.813, 9.992, 22.016], [9.81, 7.555, 19.697], [6.309, 3.267, 23.402], [1.06, 5.529, 16.1], [1.062, 7.225, 23.776], [9.815, 8.519, 23.404], [4.547, 10.078, 18.569], [2.812, 2.019, 21.817], [0.564, 0.343, 15.92], [4.561, 0.605, 22.302], [4.559, 5.853, 22.295], [8.048, 10.154, 18.499], [6.315, 7.265, 21.813], [4.578, 8.629, 19.975], [8.057, 1.972, 23.773], [1.109, 9.738, 17.769], [1.785, 2.395, 15.035], [2.762, 2.12, 19.658], [8.063, 7.222, 23.769], [1.061, 5.858, 22.299], [6.322, 7.51, 19.709], [1.058, 4.419, 23.828], [1.107, 3.438, 19.621], [1.098, 0.976, 20.236], [2.806, 0.761, 18.116], [4.56, 4.413, 23.823], [1.074, 4.902, 18.201], [4.545, 3.339, 19.948], [9.818, 2.021, 21.818], [2.812, 8.517, 23.402], [8.056, 8.654, 19.979], [6.086, 6.225, 18.126], [7.965, 0.61, 16.554], [8.135, 0.875, 20.153], [8.06, 4.414, 23.824], [7.993, 6.104, 20.023], [9.814, 9.991, 22.015], [9.812, 3.538, 17.727], [8.246, 8.14, 15.137], [6.311, 4.739, 22.01], [2.803, 7.484, 19.66], [10.455, 8.808, 12.596], [4.563, 7.22, 23.768], [2.81, 7.268, 21.815], [9.822, 7.271, 21.816], [1.05, 8.659, 19.586], [8.06, 5.854, 22.297], [1.152, 6.123, 20.074], [2.808, 4.741, 22.013], [8.061, 0.603, 22.302], [4.564, 9.662, 23.827], [8.06, 9.663, 23.828], [1.064, 9.667, 23.832], [4.586, 4.782, 18.551], [6.701, 3.65, 13.907], [9.721, 7.194, 16.229], [3.655, 2.47, 16.059], [0.714, 4.262, 13.9], [4.215, 9.232, 14.37], [6.544, 7.532, 16.206], [8.293, 9.389, 13.087], [6.232, 0.8, 18.457], [2.632, 6.972, 16.011], [3.022, 3.502, 17.841], [6.308, 3.713, 18.139], [9.556, 8.767, 17.943], [9.669, 1.888, 16.36], [9.915, 6.104, 18.269], [3.182, 0.28, 15.393], [4.547, 7.444, 15.513], [6.362, 8.832, 18.05], [8.19, 3.366, 19.779], [1.045, 8.239, 16.414]]}, "structure_after_r2SCAN": {"cell_angstrom": [10.5, 10.5, 29.0], "elements": "Si Si Si O O Si O Si O O O O O Si O Si O Si O O O Si O O Si O O O O O Si Si Si O Si Si O Si O O O O Si O Si O O O O O Si Si O O O Si Si O O O Si O O Si O O O O O O O O O O Hf O Hf Hf Hf O O Hf O O O O O O Hf Hf O Hf Hf O O Hf Hf O O Hf Hf Hf O O O Hf O Hf O Hf Hf O O O O O Hf O O Hf O O O O O O O O O O Hf O O O O O Hf O O Hf O O O Hf O In In Sr In In Sr O In O O O In O O O O O O", "tags": "0111111110000101010111011111001000110011111001111100000000010000100101112111222211211221122121221212212121112212111211221111212112112221212222211111111111111111111", "positions_angstrom": [[6.223, 4.49, 6.537], [5.914, 4.428, 9.57], [8.295, 2.851, 10.516], [4.878, 5.279, 12.58], [5.658, 2.014, 15.882], [1.179, 5.486, 10.81], [1.046, 4.888, 9.296], [1.58, 9.247, 12.587], [0.004, 5.331, 11.831], [4.187, 0.811, 5.886], [7.568, 8.087, 5.988], [6.368, 3.982, 8.065], [7.666, 4.291, 5.789], [5.464, 9.939, 11.231], [9.73, 7.758, 7.469], [5.142, 4.143, 13.775], [4.166, 2.169, 8.08], [7.885, 2.645, 13.581], [9.373, 4.705, 7.723], [9.214, 3.019, 14.438], [5.468, 10.002, 12.797], [1.796, 0.887, 14.621], [4.89, 8.663, 6.341], [10.153, 0.969, 18.029], [6.687, 0.856, 15.535], [5.428, 5.959, 9.684], [5.951, 9.917, 15.592], [7.035, 10.203, 10.799], [3.679, 10.112, 8.18], [10.27, 10.38, 7.196], [7.47, 0.147, 9.287], [9.988, 9.17, 8.21], [6.169, 7.696, 6.797], [6.127, 0.39, 8.362], [5.108, 7.514, 9.435], [3.99, 4.173, 11.704], [9.416, 6.224, 5.439], [9.2, 7.764, 5.934], [9.737, 3.33, 10.056], [4.202, 3.039, 12.902], [1.598, 0.346, 13.122], [2.35, 9.324, 11.103], [2.115, 8.333, 9.821], [8.571, 9.499, 8.887], [10.389, 3.931, 8.736], [5.27, 8.402, 10.763], [8.053, 1.628, 9.486], [7.218, 4.047, 10.444], [1.549, 7.018, 10.524], [7.353, 1.169, 14.04], [9.216, 4.729, 6.093], [3.746, 9.859, 6.56], [6.428, 7.874, 8.42], [5.076, 3.48, 5.931], [2.205, 9.547, 6.019], [0.645, 10.102, 5.863], [0.906, 2.618, 6.194], [0.977, 9.071, 8.83], [0.717, 1.18, 5.391], [4.661, 3.677, 10.306], [3.995, 2.358, 6.46], [5.842, 6.102, 6.498], [2.51, 2.918, 6.068], [4.596, 0.791, 8.842], [4.584, 0.586, 10.444], [0.59, 2.769, 7.814], [10.373, 3.712, 5.517], [3.516, 7.761, 9.073], [10.183, 8.895, 5.168], [2.564, 8.407, 13.64], [8.349, 2.358, 12.051], [2.472, 4.671, 11.525], [10.026, 4.927, 21.771], [4.735, 6.258, 19.901], [8.246, 5.083, 18.037], [3.077, 6.334, 17.833], [1.277, 0.792, 22.064], [6.526, 8.7, 23.161], [3.022, 3.454, 23.164], [6.526, 10.174, 21.772], [8.263, 6.01, 16.253], [10.132, 2.398, 19.484], [6.525, 2.202, 21.579], [4.57, 0.98, 19.944], [3.191, 9.054, 17.798], [4.774, 2.157, 23.536], [1.276, 2.162, 23.537], [4.449, 4.421, 15.203], [6.605, 2.556, 19.499], [10.025, 3.456, 23.164], [3.027, 10.177, 21.778], [10.008, 7.73, 19.474], [6.522, 3.453, 23.163], [1.192, 5.67, 15.875], [1.276, 7.41, 23.537], [10.029, 8.705, 23.166], [4.78, 10.283, 18.319], [3.026, 2.204, 21.578], [0.628, 0.422, 15.687], [4.775, 0.79, 22.063], [4.773, 6.039, 22.057], [8.261, 10.327, 18.321], [6.529, 7.451, 21.574], [4.792, 8.815, 19.727], [8.271, 2.158, 23.535], [1.269, 9.894, 17.541], [1.808, 2.507, 14.876], [2.96, 2.343, 19.436], [8.276, 7.407, 23.53], [1.275, 6.044, 22.061], [6.53, 7.689, 19.489], [1.272, 4.604, 23.59], [1.272, 3.638, 19.447], [1.334, 1.146, 19.976], [3.092, 1.108, 17.785], [4.774, 4.598, 23.585], [1.293, 5.095, 18.015], [4.744, 3.54, 19.677], [10.032, 2.206, 21.58], [3.026, 8.703, 23.164], [8.274, 8.835, 19.798], [6.276, 6.445, 17.859], [8.098, 0.792, 16.398], [8.368, 1.071, 19.942], [8.274, 4.6, 23.586], [8.186, 6.279, 19.78], [10.028, 10.177, 21.777], [10.006, 3.706, 17.512], [8.356, 8.37, 15.012], [6.525, 4.924, 21.772], [3.01, 7.707, 19.418], [10.573, 8.797, 12.56], [4.777, 7.405, 23.53], [3.024, 7.454, 21.577], [10.036, 7.456, 21.578], [1.234, 8.834, 19.367], [8.274, 6.039, 22.059], [1.379, 6.307, 19.845], [3.022, 4.926, 21.775], [8.275, 0.789, 22.064], [4.778, 9.847, 23.588], [8.274, 9.849, 23.589], [1.278, 9.852, 23.594], [4.776, 4.994, 18.277], [6.728, 3.759, 13.747], [9.89, 7.372, 16.003], [3.679, 2.528, 15.99], [0.705, 4.395, 13.786], [4.326, 9.365, 14.321], [6.699, 7.691, 16.054], [8.419, 9.507, 12.944], [6.46, 1.005, 18.292], [2.766, 7.045, 15.677], [3.117, 3.774, 17.68], [6.523, 3.934, 17.929], [9.752, 8.947, 17.729], [9.822, 2.039, 16.164], [10.114, 6.293, 18.049], [3.242, 0.421, 15.192], [4.715, 7.539, 15.319], [6.604, 9.026, 17.89], [8.408, 3.56, 19.561], [1.241, 8.36, 16.251]]}, "run_times": ["melt and quench of 2 cells with the learned potential PET-MAD, 64 runs (163 atoms): 2,027 to 4,912 s each on 4 vCPUs (AMD EPYC, Intel Xeon).", "r²SCAN relaxation, 127 runs (163 atoms): 136 to 1,043 s each on 16 vCPUs (AMD EPYC, Intel Xeon).", "HSE06 single point, 4 runs (163 atoms): 420 to 833 s each on 16 vCPUs (AMD EPYC, Intel Xeon)."]}